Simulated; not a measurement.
{"formula": "TlTaS4", "space_group": "C2/c", "property": "Bader charges", "method": {"name": "r²SCAN+rVV10, with Bader's analysis of the density", "program": "our DFT code", "known_error": "In our tests on over 100 crystals, our DFT code's and VASP's mean charges of an element differed by 0.01 e in the median, and by about 0.3 e at most, in perchlorates, where our DFT code's match a calculation with all the electrons."}, "notes": ["Sites are numbered by element in the order of the structure's list, and are given only where an element's atoms differ by 0.05 e or more.", "A Bader charge is not an oxidation state: in a salt it's usually smaller, and in an alloy it also counts how the atoms share the space.", "Our own script averages the atoms' charges, and gives any maximum of the density on a bond between two like atoms of a non-metal or metalloid to those atoms.", "The values leave out spin–orbit coupling.", "The remaining notes are on the crystal's structure and ground state.", "The gap in r²SCAN+rVV10 is typically 20 to 30% too narrow, by our tests."], "structure": {"cell": {"a": 7.819, "b": 11.897, "c": 6.526, "beta": 92.32}, "sites": [["Tl", "4e", 0, 0.1353, 0.25], ["Ta", "4e", 0, 0.5605, 0.25], ["S", "8f", 0.1091, 0.2568, 0.665], ["S", "8f", 0.2056, 0.474, 0.03]], "relaxed_in": "r²SCAN+rVV10", "starting_structure": "a calculated one from the Alexandria database"}, "values": {"mean_charges_e": {"Tl": 0.7, "Ta": 2.17, "S": -0.72}, "charges_of_unlike_sites_e": {"S1": -0.46, "S2": -0.98}, "mean_basin_volumes_Å3": {"Tl": 30.1, "Ta": 12.5, "S": 27.3}}, "ground_state": {"method": "r²SCAN+rVV10", "program": "our DFT code", "energy_above_hull_meV_per_atom": 66, "magnetic_order": "none"}, "run_times": {"this_property": ["Our DFT code, r²SCAN+rVV10 single point with Bader charges (12 atoms, 144 k-points): 11 s on 16 vCPUs (Intel Xeon)."]}}